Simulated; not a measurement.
{"property": "how strain changes a point defect's energies", "host": "bcc W", "formula": "W", "defect": "P on a site of W", "symbol": "P_W", "method": "Plane-wave PAW DFT in our DFT code, in a supercell of 128 sites with 6×6×6 k-points, Methfessel–Paxton smearing of 0.2 eV and the defect's own symmetry, at 0 K and without vibrations, dispersion or spin–orbit coupling. It started on that site and was rattled and relaxed, and no other site was searched. PBEsol relaxed the atoms to 0.005 eV/Å without strain, and to 0.01 at each strain of the series. r²SCAN and RPBE each moved the atoms again, without strain. Each method has its own lattice and elastic constants, and its cutoff's middle is 390 eV in PBEsol, 450 eV in r²SCAN and 390 eV in RPBE. Each relaxed cell was searched for lower electronic states of that symmetry. A strained one starts from the unstrained structure and magnetic order, so another form may come lower under strain. Dipoles come from the stress less the perfect supercell's, averaged over the defect's own symmetry.", "known_error": "On about 4×4×4 k-points the main method (PBEsol, or RPBE in Fe, Co and Ni) missed 63 measured volumes of solutes and vacancies in elemental metals by just over 25% of their mean size on average, with every clear sign right, which narrowly fails a mark that was set beforehand. It was worst in iron and for both vacancies that were checked, whose contractions came out about twice the measured ones. No compound was checked. The series' departures from straight lines depend on the k-mesh, and are unsure.", "definitions": "Strain and stress are positive in tension. The conventional cell's a lies along x and its b in the plane of x and y, and tensors are listed as xx, yy, zz, yz, xz and xy. The elastic dipole is minus the formation energy's slope in the strain, with the atoms' chemical potentials fixed. The relaxation volume is that energy's slope in the pressure, where 1 Å³ is 6.24 meV/GPa. It's the crystal's change of volume at a fixed number of sites. An atom's listed neighbours are only its nearest, and may leave out bonds that are over about a tenth longer. Under biaxial strain the crystal is a film on the named plane with a free face, and under uniaxial stress a bar along the named direction with free sides, both by linear elasticity.", "notes": [], "host_crystal": {"space_group": "Im-3m", "a_b_c_Å": {"PBEsol": [3.154, 3.154, 3.154], "r²SCAN": [3.169, 3.169, 3.169], "RPBE": [3.197, 3.197, 3.197]}, "volume_per_atom_Å3": {"PBEsol": 15.69, "r²SCAN": 15.91, "RPBE": 16.34}, "bulk_modulus_GPa": {"PBEsol": 322, "r²SCAN": 319, "RPBE": 293}, "elastic_constants_in_PBEsol_GPa": {"C11": 549, "C12": 209, "C44": 149}}, "structure_in_PBEsol": {"point_group_within_0.04_Å": "m-3m", "in_words": "One P has 8 W at 2.72 Å, and lies on a site of W, which in the perfect crystal has 8 neighbours at a mean 2.73 Å.", "nearest_atoms_Å": ["P 0.00 0.00 0.00", "W 1.57 1.57 -1.57", "W -1.57 -1.57 1.57", "W -1.57 -1.57 -1.57", "W -1.57 1.57 -1.57", "W 1.57 1.57 1.57", "W 1.57 -1.57 -1.57", "W 1.57 -1.57 1.57", "W -1.57 1.57 1.57"]}, "Bader_charges_and_volumes_in_PBEsol": "P -0.78 e and 15.4 Å³", "elastic_dipole_eV": {"PBEsol": [-7.6, -7.6, -7.6, 0.0, 0.0, 0.0], "r²SCAN": [-7.6, -7.6, -7.6, 0.0, 0.0, 0.0], "RPBE": [-6.6, -6.6, -6.6, 0.0, 0.0, 0.0]}, "relaxation_volume_Å3": {"PBEsol": -3.8, "r²SCAN": -3.8, "RPBE": -3.6}, "slopes_of_the_formation_energy": {"meV_per_%_of_biaxial_strain": {"(1 1 0)": {"PBEsol": 89, "r²SCAN": 91, "RPBE": 78}}, "meV_per_%_of_strain_under_uniaxial_stress": {"[1 0 0]": {"PBEsol": 34, "r²SCAN": 36, "RPBE": 30}}}, "agreement_of_the_methods": "Each of the defect's volumes and slopes has 3 methods. Of the 3 that aren't close to zero, they agree on every sign, and their range is a median 14% of the largest size. With PBEsol in VASP at 600 eV, on the same lattice, elastic constants and k-points, the relaxation volume of the defect is -3.7 Å³ against -3.8, which differs by 1% of the host's volume per atom. Its dipole's components change by up to 0.3 eV and its principal values by 0.3, of at most 7.6.", "series_in_PBEsol": {"hydrostatic_pressure": {"volume_change_%": [-1.5, 0.0, 1.5], "pressure_GPa": [5.0, 0.0, -4.67], "defect": {"change_in_formation_energy_meV": [-122, 0, 108], "mean_distance_from_P_to_its_8_nearest_W_Å": [2.699, 2.716, 2.732]}}, "biaxial_strain_on_(1 1 0)": {"strain_%": [-2.0, -1.0, 0.0, 1.0, 2.0], "stress_GPa": [-12.59, -5.97, 0.0, 5.35, 10.14], "volume_change_per_unit_strain": 1.17, "defect": {"change_in_formation_energy_meV": [-266, -113, 0, 66, 94], "mean_distance_from_P_to_its_8_nearest_W_Å": [2.69, 2.703, 2.716, 2.728, 2.741]}}, "uniaxial_stress_along_[1 0 0]": {"strain_%": [-1.0, 0.0, 1.0], "stress_GPa": [-4.45, 0.0, 4.21], "volume_change_per_unit_strain": 0.45, "defect": {"change_in_formation_energy_meV": [-47, 0, 22], "mean_distance_from_P_to_its_8_nearest_W_Å": [2.711, 2.716, 2.72]}}}, "run_times": ["PBEsol relaxation, in our DFT code (128 atoms): 42 s on 32 vCPUs (AMD EPYC).", "PBEsol relaxation and search for lower states of the perfect supercell, in our DFT code (128 atoms): 66 s on 32 vCPUs (AMD EPYC).", "PBEsol relaxation and search for lower states, in our DFT code (128 atoms): 405 s on 32 vCPUs (AMD EPYC).", "PBEsol relaxations and searches for lower states under strain of the perfect supercell, in our DFT code, 3 runs (128 atoms): 230 to 774 s each on 32 vCPUs (AMD EPYC).", "PBEsol relaxations and searches for lower states under strain, in our DFT code, 3 runs (128 atoms): 790 to 3,891 s each on 32 vCPUs (AMD EPYC, Intel Xeon).", "r²SCAN relaxation and search for lower states of the perfect supercell, in our DFT code (128 atoms): 96 s on 32 vCPUs (AMD EPYC).", "r²SCAN relaxation and search for lower states, in our DFT code (128 atoms): 517 s on 32 vCPUs (Intel Xeon).", "RPBE relaxation and search for lower states of the perfect supercell, in our DFT code (128 atoms): 68 s on 32 vCPUs (AMD EPYC).", "RPBE relaxation and search for lower states, in our DFT code (128 atoms): 398 s on 32 vCPUs (AMD EPYC 9755)."]}